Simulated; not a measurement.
{"series": "Core levels of the products of the adsorption of the disubstituted silanes, SiH2X2, on bare Ge(100), with buckled dimers (p(2×2))", "what_changes": "the group X", "about": "These values are gathered from the members' own records, and the series may have further members that aren't given here. A pair of members is compared in the methods that have both. The methods disagree on it if two put it in opposite orders, each by more than any stated margin, and it's otherwise too close to tell if one is within that margin. Signs are counted likewise. A percentage is null where the mean size is within the margin. Agreement between methods doesn't show that they're right.", "quantities": [{"quantity": "Si 2p3/2 binding energy from the clean face's vacuum level, in eV", "methods_and_checks": ["Plane-wave PAW DFT in VASP 6.6.1, as the difference of total energies with and without a core hole, corrected on a surface for the hole's periodic images. Each functional takes the same structure, which r²SCAN+rVV10 in our DFT code relaxed, mostly from a learned potential's proposal. Each element's binding energies are tied to one measured line, so the functionals' agreement on their size shows little, and it's their changes between members that test them. The runs have a frozen core, and on our test molecules r²SCAN's 2p shifts of Al, Si, P and S were on average 6 to 7% larger than all-electron PySCF's, by up to 0.6 eV, and some metals' were off by as large a share or more. A small shift whose initial- and final-state parts nearly cancel can be off by a larger one. A member with unlike atoms of an element gives the sort that its note names. Unless the quantity names an element, that atom can be of another element from one member to the next, as the one that binds comes first. Outside metals each face has its own zero, its vacuum level, so a change of binding energy between faces includes that of their potentials, and spectra wouldn't show it as it stands. Members can differ in their site and coverage, and their own records have the known errors."], "members": [{"member": "SiH2Cl2", "note": "2p3/2 of Si in ClH2Si, bonded to 2 H and Cl, and to Ge of the surface; its sort is unchecked against measurements", "r²SCAN": 105.74, "HSE06": 105.75, "PBEsol": 105.63}, {"member": "SiH2I2", "note": "2p3/2 of Si in H2ISi, bonded to 2 H and I, and to Ge of the surface; its own record has a doubt; its sort is unchecked against measurements. Its energy was slow to settle, probably as electrons drifted into a level that the hole pulls down, so every functional's value may include some or all of that transfer.", "r²SCAN": 105.61, "HSE06": 105.66, "PBEsol": 105.51}], "agreement": {"margin": 0.1, "all methods": {"on_each_member's_sign": {"agree": 2, "disagree": 0}, "on_each_pair's_order": {"agree": 0, "disagree": 0, "too_close_to_tell": 1}}, "HSE06 against r²SCAN": {"on_each_member's_sign": {"agree": 2, "disagree": 0}, "on_each_pair's_order": {"agree": 0, "disagree": 0, "too_close_to_tell": 1}, "mean_difference": 0.03, "mean_absolute_difference_as_percent_of_the_mean_size": 0.0, "mean_absolute_difference_in_changes_between_members_as_percent_of_their_mean_size": 30.8}, "PBEsol against r²SCAN": {"on_each_member's_sign": {"agree": 2, "disagree": 0}, "on_each_pair's_order": {"agree": 1, "disagree": 0}, "mean_difference": -0.105, "mean_absolute_difference_as_percent_of_the_mean_size": 0.1, "mean_absolute_difference_in_changes_between_members_as_percent_of_their_mean_size": 7.7}}}, {"quantity": "shift of the named atom's line from the free molecule's, in eV", "methods_and_checks": ["Plane-wave PAW DFT in VASP 6.6.1, as the difference of total energies with and without a core hole, corrected on a surface for the hole's periodic images. Each functional takes the same structure, which r²SCAN+rVV10 in our DFT code relaxed, mostly from a learned potential's proposal. Each element's binding energies are tied to one measured line, so the functionals' agreement on their size shows little, and it's their changes between members that test them. The runs have a frozen core, and on our test molecules r²SCAN's 2p shifts of Al, Si, P and S were on average 6 to 7% larger than all-electron PySCF's, by up to 0.6 eV, and some metals' were off by as large a share or more. A small shift whose initial- and final-state parts nearly cancel can be off by a larger one. A member with unlike atoms of an element gives the sort that its note names. Unless the quantity names an element, that atom can be of another element from one member to the next, as the one that binds comes first. Outside metals each face has its own zero, its vacuum level, so a change of binding energy between faces includes that of their potentials, and spectra wouldn't show it as it stands. Members can differ in their site and coverage, and their own records have the known errors."], "members": [{"member": "SiH2Cl2", "note": "2p3/2 of Si in ClH2Si, bonded to 2 H and Cl, and to Ge of the surface; counted from free SiH2Cl2's Si bonded to 2 H and 2 Cl; its sort is unchecked against measurements", "r²SCAN": -3.11, "HSE06": -3.13, "PBEsol": -3.11}, {"member": "SiH2I2", "note": "2p3/2 of Si in H2ISi, bonded to 2 H and I, and to Ge of the surface; counted from free SiH2I2's Si bonded to 2 H and 2 I; its own record has a doubt; its sort is unchecked against measurements. Its energy was slow to settle, probably as electrons drifted into a level that the hole pulls down, so every functional's value may include some or all of that transfer.", "r²SCAN": -2.41, "HSE06": -2.41, "PBEsol": -2.46}], "agreement": {"margin": 0.1, "all methods": {"on_each_member's_sign": {"agree": 2, "disagree": 0}, "on_each_pair's_order": {"agree": 1, "disagree": 0}}, "HSE06 against r²SCAN": {"on_each_member's_sign": {"agree": 2, "disagree": 0}, "on_each_pair's_order": {"agree": 1, "disagree": 0}, "mean_difference": -0.01, "mean_absolute_difference_as_percent_of_the_mean_size": 0.4, "mean_absolute_difference_in_changes_between_members_as_percent_of_their_mean_size": 2.9}, "PBEsol against r²SCAN": {"on_each_member's_sign": {"agree": 2, "disagree": 0}, "on_each_pair's_order": {"agree": 1, "disagree": 0}, "mean_difference": -0.025, "mean_absolute_difference_as_percent_of_the_mean_size": 0.9, "mean_absolute_difference_in_changes_between_members_as_percent_of_their_mean_size": 7.1}}}, {"quantity": "shift from the substrate's own line, of a surface atom that the species has changed, in eV", "methods_and_checks": ["Plane-wave PAW DFT in VASP 6.6.1, as the difference of total energies with and without a core hole, corrected on a surface for the hole's periodic images. Each functional takes the same structure, which r²SCAN+rVV10 in our DFT code relaxed, mostly from a learned potential's proposal. Each element's binding energies are tied to one measured line, so the functionals' agreement on their size shows little, and it's their changes between members that test them. The runs have a frozen core, and on our test molecules r²SCAN's 2p shifts of Al, Si, P and S were on average 6 to 7% larger than all-electron PySCF's, by up to 0.6 eV, and some metals' were off by as large a share or more. A small shift whose initial- and final-state parts nearly cancel can be off by a larger one. A member with unlike atoms of an element gives the sort that its note names. Unless the quantity names an element, that atom can be of another element from one member to the next, as the one that binds comes first. Outside metals each face has its own zero, its vacuum level, so a change of binding energy between faces includes that of their potentials, and spectra wouldn't show it as it stands. Members can differ in their site and coverage, and their own records have the known errors."], "members": [{"member": "SiH2Cl2", "note": "3d5/2 of surface Ge bonded to 3 Ge, and to Cl of the species; its sort is unchecked against measurements", "r²SCAN": 0.49, "HSE06": 0.52, "PBEsol": 0.44}, {"member": "SiH2I2", "note": "3d5/2 of surface Ge bonded to 3 Ge, and to Si of the species; its sort is unchecked against measurements", "r²SCAN": 0.19, "HSE06": 0.22, "PBEsol": 0.17}], "agreement": {"margin": 0.1, "all methods": {"on_each_member's_sign": {"agree": 2, "disagree": 0}, "on_each_pair's_order": {"agree": 1, "disagree": 0}}, "HSE06 against r²SCAN": {"on_each_member's_sign": {"agree": 2, "disagree": 0}, "on_each_pair's_order": {"agree": 1, "disagree": 0}, "mean_difference": 0.03, "mean_absolute_difference_as_percent_of_the_mean_size": 8.8, "mean_absolute_difference_in_changes_between_members_as_percent_of_their_mean_size": 0.0}, "PBEsol against r²SCAN": {"on_each_member's_sign": {"agree": 2, "disagree": 0}, "on_each_pair's_order": {"agree": 1, "disagree": 0}, "mean_difference": -0.035, "mean_absolute_difference_as_percent_of_the_mean_size": 10.3, "mean_absolute_difference_in_changes_between_members_as_percent_of_their_mean_size": 10.0}}}]}